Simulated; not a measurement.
{"series": "Responses to fields and strains: GaN with 8 Ca on cation sites and 4 X on cation sites, in a cell of 48 formula units, stress-free", "what_changes": "the element X", "about": "These values are gathered from the members' own records, and the series may have further members that aren't given here. A pair of members is compared in the methods that have both. The methods disagree on it if two put it in opposite orders, each by more than any stated margin, and it's otherwise too close to tell if one is within that margin. Signs are counted likewise. A percentage is null where the mean size is within the margin. Agreement between methods doesn't show that they're right.", "quantities": [{"quantity": "the wurtzite phase's static permittivity along c", "methods_and_checks": ["DFT, for one domain at 0 K, from structures that the learned potential PET-MAD proposed. Each functional has its own relaxations. Against measurements, the static permittivity of stress-free cells in r²SCAN+rVV10 had errors of +0 to +1% (2 values) in GaN."], "members": [{"member": "Nb", "r²SCAN+rVV10": 12.83, "r²SCAN": 13.03, "PBEsol": 13.71, "LDA": 13.18, "HSE06": 12.7}, {"member": "Ta", "r²SCAN+rVV10": 12.41, "r²SCAN": 12.61, "PBEsol": 13.25, "LDA": 12.74, "HSE06": 12.3}], "agreement": {"margin": 0.05, "all methods": {"on_each_member's_sign": {"agree": 2, "disagree": 0}, "on_each_pair's_order": {"agree": 1, "disagree": 0}}, "r²SCAN against r²SCAN+rVV10": {"on_each_member's_sign": {"agree": 2, "disagree": 0}, "on_each_pair's_order": {"agree": 1, "disagree": 0}, "mean_difference": 0.2, "mean_absolute_difference_as_percent_of_the_mean_size": 1.6, "mean_absolute_difference_in_changes_between_members_as_percent_of_their_mean_size": 0.0}, "PBEsol against r²SCAN+rVV10": {"on_each_member's_sign": {"agree": 2, "disagree": 0}, "on_each_pair's_order": {"agree": 1, "disagree": 0}, "mean_difference": 0.86, "mean_absolute_difference_as_percent_of_the_mean_size": 6.8, "mean_absolute_difference_in_changes_between_members_as_percent_of_their_mean_size": 9.5}, "LDA against r²SCAN+rVV10": {"on_each_member's_sign": {"agree": 2, "disagree": 0}, "on_each_pair's_order": {"agree": 1, "disagree": 0}, "mean_difference": 0.34, "mean_absolute_difference_as_percent_of_the_mean_size": 2.7, "mean_absolute_difference_in_changes_between_members_as_percent_of_their_mean_size": 4.8}, "HSE06 against r²SCAN+rVV10": {"on_each_member's_sign": {"agree": 2, "disagree": 0}, "on_each_pair's_order": {"agree": 1, "disagree": 0}, "mean_difference": -0.12, "mean_absolute_difference_as_percent_of_the_mean_size": 1.0, "mean_absolute_difference_in_changes_between_members_as_percent_of_their_mean_size": 4.8}}}, {"quantity": "the wurtzite phase's e33, in C/m²", "methods_and_checks": ["DFT, for one domain at 0 K, from structures that the learned potential PET-MAD proposed. Each functional has its own relaxations. This quantity wasn't checked against measurements in GaN."], "members": [{"member": "Nb", "r²SCAN+rVV10": 1.08, "r²SCAN": 0.98, "PBEsol": 1.07, "LDA": 1.19, "HSE06": 0.96}, {"member": "Ta", "r²SCAN+rVV10": 1.05, "r²SCAN": 0.95, "PBEsol": 1.04, "LDA": 1.16, "HSE06": 0.94}], "agreement": {"margin": 0.015, "all methods": {"on_each_member's_sign": {"agree": 2, "disagree": 0}, "on_each_pair's_order": {"agree": 1, "disagree": 0}}, "r²SCAN against r²SCAN+rVV10": {"on_each_member's_sign": {"agree": 2, "disagree": 0}, "on_each_pair's_order": {"agree": 1, "disagree": 0}, "mean_difference": -0.1, "mean_absolute_difference_as_percent_of_the_mean_size": 9.4, "mean_absolute_difference_in_changes_between_members_as_percent_of_their_mean_size": 0.0}, "PBEsol against r²SCAN+rVV10": {"on_each_member's_sign": {"agree": 2, "disagree": 0}, "on_each_pair's_order": {"agree": 1, "disagree": 0}, "mean_difference": -0.01, "mean_absolute_difference_as_percent_of_the_mean_size": 0.9, "mean_absolute_difference_in_changes_between_members_as_percent_of_their_mean_size": 0.0}, "LDA against r²SCAN+rVV10": {"on_each_member's_sign": {"agree": 2, "disagree": 0}, "on_each_pair's_order": {"agree": 1, "disagree": 0}, "mean_difference": 0.11, "mean_absolute_difference_as_percent_of_the_mean_size": 10.3, "mean_absolute_difference_in_changes_between_members_as_percent_of_their_mean_size": 0.0}, "HSE06 against r²SCAN+rVV10": {"on_each_member's_sign": {"agree": 2, "disagree": 0}, "on_each_pair's_order": {"agree": 1, "disagree": 0}, "mean_difference": -0.115, "mean_absolute_difference_as_percent_of_the_mean_size": 10.8, "mean_absolute_difference_in_changes_between_members_as_percent_of_their_mean_size": 33.3}}}, {"quantity": "the wurtzite phase's d33 with its plane clamped, in pm/V", "methods_and_checks": ["DFT, for one domain at 0 K, from structures that the learned potential PET-MAD proposed. Each functional has its own relaxations. This quantity wasn't checked against measurements in GaN."], "members": [{"member": "Nb", "r²SCAN+rVV10": 4.31, "r²SCAN": 3.94, "PBEsol": 4.53, "LDA": 4.75, "HSE06": 3.78}, {"member": "Ta", "r²SCAN+rVV10": 4.19, "r²SCAN": 3.81, "PBEsol": 4.4, "LDA": 4.6, "HSE06": 3.72}], "agreement": {"margin": 0.05, "all methods": {"on_each_member's_sign": {"agree": 2, "disagree": 0}, "on_each_pair's_order": {"agree": 1, "disagree": 0}}, "r²SCAN against r²SCAN+rVV10": {"on_each_member's_sign": {"agree": 2, "disagree": 0}, "on_each_pair's_order": {"agree": 1, "disagree": 0}, "mean_difference": -0.375, "mean_absolute_difference_as_percent_of_the_mean_size": 8.8, "mean_absolute_difference_in_changes_between_members_as_percent_of_their_mean_size": 8.3}, "PBEsol against r²SCAN+rVV10": {"on_each_member's_sign": {"agree": 2, "disagree": 0}, "on_each_pair's_order": {"agree": 1, "disagree": 0}, "mean_difference": 0.215, "mean_absolute_difference_as_percent_of_the_mean_size": 5.1, "mean_absolute_difference_in_changes_between_members_as_percent_of_their_mean_size": 8.3}, "LDA against r²SCAN+rVV10": {"on_each_member's_sign": {"agree": 2, "disagree": 0}, "on_each_pair's_order": {"agree": 1, "disagree": 0}, "mean_difference": 0.425, "mean_absolute_difference_as_percent_of_the_mean_size": 10.0, "mean_absolute_difference_in_changes_between_members_as_percent_of_their_mean_size": 25.0}, "HSE06 against r²SCAN+rVV10": {"on_each_member's_sign": {"agree": 2, "disagree": 0}, "on_each_pair's_order": {"agree": 1, "disagree": 0}, "mean_difference": -0.5, "mean_absolute_difference_as_percent_of_the_mean_size": 11.8, "mean_absolute_difference_in_changes_between_members_as_percent_of_their_mean_size": 50.0}}}, {"quantity": "the wurtzite phase's thickness coupling kt², in %", "methods_and_checks": ["DFT, for one domain at 0 K, from structures that the learned potential PET-MAD proposed. Each functional has its own relaxations. This quantity wasn't checked against measurements in GaN."], "members": [{"member": "Nb", "r²SCAN+rVV10": 3.9, "r²SCAN": 3.2, "PBEsol": 3.8, "LDA": 4.6, "HSE06": 3.1}, {"member": "Ta", "r²SCAN+rVV10": 3.9, "r²SCAN": 3.1, "PBEsol": 3.8, "LDA": 4.5, "HSE06": 3.1}], "agreement": {"margin": 0.15, "all methods": {"on_each_member's_sign": {"agree": 2, "disagree": 0}, "on_each_pair's_order": {"agree": 0, "disagree": 0, "too_close_to_tell": 1}}, "r²SCAN against r²SCAN+rVV10": {"on_each_member's_sign": {"agree": 2, "disagree": 0}, "on_each_pair's_order": {"agree": 0, "disagree": 0, "too_close_to_tell": 1}, "mean_difference": -0.75, "mean_absolute_difference_as_percent_of_the_mean_size": 19.2, "mean_absolute_difference_in_changes_between_members_as_percent_of_their_mean_size": null}, "PBEsol against r²SCAN+rVV10": {"on_each_member's_sign": {"agree": 2, "disagree": 0}, "on_each_pair's_order": {"agree": 0, "disagree": 0, "too_close_to_tell": 1}, "mean_difference": -0.1, "mean_absolute_difference_as_percent_of_the_mean_size": 2.6, "mean_absolute_difference_in_changes_between_members_as_percent_of_their_mean_size": null}, "LDA against r²SCAN+rVV10": {"on_each_member's_sign": {"agree": 2, "disagree": 0}, "on_each_pair's_order": {"agree": 0, "disagree": 0, "too_close_to_tell": 1}, "mean_difference": 0.65, "mean_absolute_difference_as_percent_of_the_mean_size": 16.7, "mean_absolute_difference_in_changes_between_members_as_percent_of_their_mean_size": null}, "HSE06 against r²SCAN+rVV10": {"on_each_member's_sign": {"agree": 2, "disagree": 0}, "on_each_pair's_order": {"agree": 0, "disagree": 0, "too_close_to_tell": 1}, "mean_difference": -0.8, "mean_absolute_difference_as_percent_of_the_mean_size": 20.5, "mean_absolute_difference_in_changes_between_members_as_percent_of_their_mean_size": null}}}, {"quantity": "the wurtzite phase's C33, in GPa", "methods_and_checks": ["DFT, for one domain at 0 K, from structures that the learned potential PET-MAD proposed. Each functional has its own relaxations. Against measurements, the stiffness of stress-free cells in r²SCAN+rVV10 had errors of −2 to +5% (5 values) in GaN."], "members": [{"member": "Nb", "r²SCAN+rVV10": 250.0, "r²SCAN": 249.0, "PBEsol": 236.0, "LDA": 250.0, "HSE06": 253.0}, {"member": "Ta", "r²SCAN+rVV10": 252.0, "r²SCAN": 250.0, "PBEsol": 237.0, "LDA": 252.0, "HSE06": 253.0}], "agreement": {"margin": 1.5, "all methods": {"on_each_member's_sign": {"agree": 2, "disagree": 0}, "on_each_pair's_order": {"agree": 0, "disagree": 0, "too_close_to_tell": 1}}, "r²SCAN against r²SCAN+rVV10": {"on_each_member's_sign": {"agree": 2, "disagree": 0}, "on_each_pair's_order": {"agree": 0, "disagree": 0, "too_close_to_tell": 1}, "mean_difference": -1.5, "mean_absolute_difference_as_percent_of_the_mean_size": 0.6, "mean_absolute_difference_in_changes_between_members_as_percent_of_their_mean_size": 50.0}, "PBEsol against r²SCAN+rVV10": {"on_each_member's_sign": {"agree": 2, "disagree": 0}, "on_each_pair's_order": {"agree": 0, "disagree": 0, "too_close_to_tell": 1}, "mean_difference": -14.5, "mean_absolute_difference_as_percent_of_the_mean_size": 5.8, "mean_absolute_difference_in_changes_between_members_as_percent_of_their_mean_size": 50.0}, "LDA against r²SCAN+rVV10": {"on_each_member's_sign": {"agree": 2, "disagree": 0}, "on_each_pair's_order": {"agree": 1, "disagree": 0}, "mean_difference": 0.0, "mean_absolute_difference_as_percent_of_the_mean_size": 0.0, "mean_absolute_difference_in_changes_between_members_as_percent_of_their_mean_size": 0.0}, "HSE06 against r²SCAN+rVV10": {"on_each_member's_sign": {"agree": 2, "disagree": 0}, "on_each_pair's_order": {"agree": 0, "disagree": 0, "too_close_to_tell": 1}, "mean_difference": 2.0, "mean_absolute_difference_as_percent_of_the_mean_size": 0.8, "mean_absolute_difference_in_changes_between_members_as_percent_of_their_mean_size": 100.0}}}]}